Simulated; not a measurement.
{"reaction": "Mo(CO)6 → Mo(CO)5 + CO", "what": "Loss of CO from hexacarbonylmolybdenum as a neutral molecule, in the gas", "ligands": {"CO": "carbonyl"}, "about": "Each species is calculated as one uncharged molecule in vacuum, in its lowest form found, whatever its form in a real solid, liquid or vapour. Molecules are chosen to fill series, and some have never been made.", "series": ["Loss of CO from M(CO)6 as a neutral molecule, in the gas", "Loss of L from Mo(CO)5L as a neutral molecule, in the gas", "Loss of CO from Mo(CO)5Z (Z neutral) as a neutral molecule, in the gas", "Loss of CO from Mo(CO)ₙ as a neutral molecule, in the gas"], "method": {"program": "The DFT code, in Gaussian basis sets, with all electrons and scalar relativity (X2C).", "structures": "Shapes, conformers and spins were searched with the learned potential OrbMol-v2. The lowest few of each spin were then relaxed in PBE0-D3(BJ), which also gave the harmonic vibrations. That used x2c-TZVPPall on C and H, and the energies' basis on other atoms.", "energies": "Single points on those structures, each with a search for lower electronic states, in x2c-TZVPPall (quadruple zeta from K on) with added diffuse functions, and with no counterpoise correction. Open shells are unrestricted, and so is a singlet where that lowers it. Each species has the spin that is lowest in ωB97M-V, which is the main method. ωB97M(2) is a double hybrid. Its second-order term can fail badly for a partly filled d shell, above all in the first row.", "CCSD(T)": "On restricted Hartree–Fock orbitals, in x2c-TZVPPall, plus MP2's change on going to x2c-QZVPPall with added diffuse functions. Hf to Hg instead have cc-pwCVTZ-PP and cc-pwCVQZ-PP, with core potentials. The valence is correlated, with any shells just under it, and the rest is frozen. It isn't extrapolated to a complete basis.", "thermal_terms": "An ideal gas at 1 bar, of rigid rotors with PBE0-D3(BJ)'s unscaled harmonic vibrations. The entropy of modes under about 100 cm⁻¹ is damped by Grimme's formula. Only one conformer counts, so entropies and free energies of floppy molecules are rough. All the methods share these terms, and the spin–orbit shift.", "charges_and_bond_orders": "Intrinsic charges and spin populations come from the DFT code's own form of intrinsic atomic orbitals, and bond orders are Wiberg–Mayer indices in similar orbitals.", "spin_orbit_coupling": "Its shift is that of self-consistent two-component PBE0, in a triple-zeta basis with spin–orbit core potentials on heavy atoms. A light degenerate radical has its first-order lowering instead, and a free F, Cl or Br atom has its hydride's shift plus that lowering (an atom's from the DFT code's built-in PBE atom)."}, "check_against_measurements": "On 25 measured binding enthalpies of neutral ligands (mostly CO on transition metals, and amines and ethers on group 13), ωB97M-V is off by a mean of 13 kJ/mol (12%), and misses the marks that were set beforehand. Its changes between like molecules are 52% off, and 23 of the 27 clear ones have the right sign. The other methods' mean errors are PBE0-D3(BJ) 14% (a miss), r²SCAN-D4 17% (a miss), ωB97M(2) 27% (a miss), CCSD(T) 9.9% on 18. CCSD(T)'s leaves out 2 cases with a free Cu atom or opposed spins, withheld by a rule made after this check showed that such values can be far off.", "check_of_the_search": "Of 139 random reactions that were searched again, with 2.5 times the effort and other random starts, 0 of 263 species and 2 of 32 saddles came out over 4 kJ/mol lower. The largest fall in a barrier was 41 kJ/mol (13%). The reaction enthalpies moved by a mean of 0.1 kJ/mol (0.04%). That leaves out 1 whose repeat hadn't ended.", "products_less_reactants": {"enthalpy_at_298_K_kJ_per_mol": {"ωB97M-V": 154.9, "PBE0-D3(BJ)": 170.3, "r²SCAN-D4": 170.4, "ωB97M(2)": 167.1, "CCSD(T)": 159.4}, "agreement": "The 5 values agree on its sign. They span 15 kJ/mol, or 10% of ωB97M-V's.", "its_parts_kJ_per_mol": {"ωB97M-V electronic energy": 161.2, "spin–orbit shift": -0.1, "PBE0-D3(BJ) zero-point energy": -8.3, "heating to 298 K": 2.1}, "PBE0-D3(BJ)_entropy_at_298_K_J_per_mol_K": 167, "ωB97M-V_Gibbs_energy_at_1_bar_kJ_per_mol": {"298 K": 105, "500 K": 70, "700 K": 35}, "D3(BJ)_dispersion's_part_of_PBE0's_value_kJ_per_mol": 10.0}, "the_broken_bond_in_PBE0-D3(BJ)": {"ligand": "CO", "distances_Å": {"Mo–C": 2.051}, "bond_order": 0.79, "relaxed_force_constant_N_per_m": 205, "ligand's_intrinsic_charge_e": -0.04, "ligand's_Bader_charge_e": -0.22, "electronic_energy_to_part_the_unrelaxed_fragments_kJ_per_mol": 192, "their_relaxation_afterwards_kJ_per_mol": {"the rest": -14, "the ligand": -1}}, "ceilings_on_the_rate": {"method": "A rough ceiling, as no path was searched: the equilibrium constant, times the rate at which the two products would rejoin if every collision of hard spheres 5 Å across did so, and at most kT/h. A barrier to rejoining, a change of spin or the need to line up makes the real rate lower, perhaps by powers of ten. It's the forward rate alone, in the high-pressure limit, so a small molecule at a reactor's pressure can be far slower, and a surface far faster. The rates aren't checked against measurements, and an error of 10 kJ/mol changes one 8-fold at 300 °C. The methods share their entropies, whose error can be tenfold too, and isn't in the spread.", "200 °C": {"log10_of_the_rate_per_s": {"ωB97M-V": 1.7, "PBE0-D3(BJ)": 0.0, "r²SCAN-D4": 0.0, "ωB97M(2)": 0.3, "CCSD(T)": 1.2}, "spread_across_methods_in_powers_of_ten": 1.7, "in_ωB97M-V": {"set_by": "the products' parting", "ΔH_kJ_per_mol": 154, "log10_of_the_prefactor_of_exp(−ΔH/RT)_per_s": 18.6}}, "300 °C": {"log10_of_the_rate_per_s": {"ωB97M-V": 4.6, "PBE0-D3(BJ)": 3.2, "r²SCAN-D4": 3.2, "ωB97M(2)": 3.5, "CCSD(T)": 4.2}, "spread_across_methods_in_powers_of_ten": 1.4, "in_ωB97M-V": {"set_by": "the products' parting", "ΔH_kJ_per_mol": 153, "log10_of_the_prefactor_of_exp(−ΔH/RT)_per_s": 18.6}}, "400 °C": {"log10_of_the_rate_per_s": {"ωB97M-V": 6.7, "PBE0-D3(BJ)": 5.5, "r²SCAN-D4": 5.5, "ωB97M(2)": 5.8, "CCSD(T)": 6.4}, "spread_across_methods_in_powers_of_ten": 1.2, "in_ωB97M-V": {"set_by": "the products' parting", "ΔH_kJ_per_mol": 152, "log10_of_the_prefactor_of_exp(−ΔH/RT)_per_s": 18.5}}}, "species": [{"species": "Mo(CO)6", "name": "hexacarbonylmolybdenum", "formula": "C6MoO6", "spin": "singlet", "spins_tried": ["singlet", "triplet", "quintet"], "starts_relaxed": {"by the learned potential": 28, "by DFT, until clearly higher": 3}, "in_PBE0-D3(BJ)": {"bonds_to_the_centre": [{"ligand": "CO", "count": 6, "distances_Å": {"Mo–C": 2.051}, "bond_order": 0.79, "relaxed_force_constant_N_per_m": 205, "ligand's_intrinsic_charge_e": -0.04}], "angles_degrees": {"C–Mo–C": [90, 180]}, "centre's_charge_e": {"intrinsic": 0.21, "Bader": 1.33}, "dipole_moment_D": 0.0, "highest_filled_level_eV": -7.24, "orbital_gap_eV": 5.42, "zero_point_energy_kJ_per_mol": 130.7, "entropy_at_298_K_J_per_mol_K": 472, "strongest_harmonic_infrared_bands_[cm⁻¹,km/mol]": [[394, 160], [628, 347], [2096, 6263]], "atoms_Å": "Mo 0.000 0.000 0.000; C 0.137 1.250 -1.620; O 0.213 1.942 -2.518; C -1.609 -0.937 -0.859; O -2.501 -1.456 -1.334; C -1.263 1.329 0.918; O -1.963 2.065 1.427; C 1.263 -1.329 -0.918; O 1.963 -2.065 -1.427; C 1.609 0.937 0.859; O 2.501 1.456 1.334; C -0.137 -1.250 1.620; O -0.212 -1.942 2.518"}}, {"species": "Mo(CO)5", "name": "pentacarbonylmolybdenum", "formula": "C5MoO5", "spin": "singlet", "spins_tried": ["singlet", "triplet", "quintet"], "starts_relaxed": {"by the learned potential": 42, "by DFT, until clearly higher": 4}, "in_PBE0-D3(BJ)": {"bonds_to_the_centre": [{"ligand": "CO", "count": 4, "distances_Å": {"Mo–C": 2.046}, "bond_order": 0.82, "relaxed_force_constant_N_per_m": 198, "ligand's_intrinsic_charge_e": -0.05}, {"ligand": "CO", "count": 1, "distances_Å": {"Mo–C": 1.924}, "bond_order": 1.24, "relaxed_force_constant_N_per_m": 331, "ligand's_intrinsic_charge_e": -0.04}], "angles_degrees": {"C–Mo–C": [88, 90, 177]}, "centre's_charge_e": {"intrinsic": 0.24, "Bader": 1.26}, "dipole_moment_D": 2.69, "highest_filled_level_eV": -7.0, "orbital_gap_eV": 3.77, "zero_point_energy_kJ_per_mol": 109.0, "entropy_at_298_K_J_per_mol_K": 441, "strongest_harmonic_infrared_bands_[cm⁻¹,km/mol]": [[390, 134], [609, 67], [637, 66], [2043, 948], [2081, 4539]], "atoms_Å": "Mo 0.000 0.000 0.000; C 1.717 0.763 -0.808; O 2.634 1.202 -1.319; C -0.893 0.400 -1.657; O -1.426 0.639 -2.645; C -1.771 -0.740 0.709; O -2.786 -1.134 1.038; C -0.516 1.865 0.662; O -0.837 2.914 0.965; C 0.463 -1.842 -0.761; O 0.684 -2.846 -1.246"}}, {"species": "CO", "name": "carbon monoxide", "formula": "CO", "smiles": "[C-]#[O+]", "spin": "singlet"}], "run_times": ["search over shapes, conformers and spins, with the learned potential OrbMol-v2, 3 runs (2 to 13 atoms): 11 to 77 s each on 4 vCPUs (AMD EPYC, Intel Xeon).", "PBE0-D3(BJ) relaxations and vibrations, in the DFT code, 2 runs (11 to 13 atoms): 749 to 791 s each on 8 vCPUs (AMD EPYC).", "single points in four functionals, with PBE0's charges and bond orders, in the DFT code, 2 runs (11 to 13 atoms): 124 to 157 s each on 8 vCPUs (AMD EPYC).", "PBE0-D3(BJ) relaxations and vibrations, in the DFT code (2 atoms): 6 s on 4 vCPUs (AMD EPYC).", "single points in four functionals, with PBE0's charges and bond orders, in the DFT code (2 atoms): 9 s on 4 vCPUs (AMD EPYC).", "PBE0 single points without and with spin–orbit coupling, in the DFT code (13 atoms): 13 s on 8 vCPUs (AMD EPYC).", "CCSD(T) in a triple-zeta basis, and MP2 in a quadruple-zeta one, in the DFT code, 2 runs (11 to 13 atoms): 331 to 656 s each on 16 vCPUs (AMD EPYC).", "PBE0 single points without and with spin–orbit coupling, in the DFT code, 2 runs (2 to 11 atoms): 3 to 14 s each on 4 vCPUs (AMD EPYC).", "CCSD(T) in a triple-zeta basis, and MP2 in a quadruple-zeta one, in the DFT code (2 atoms): 3 s on 4 vCPUs (AMD EPYC).", "PBE0-D3(BJ) single points of the two unrelaxed fragments, in the DFT code (11 atoms): 25 s on 4 vCPUs (AMD EPYC)."]}